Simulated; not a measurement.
{"formula": "LiI·H2O", "space_group": "Pmma", "property": "relaxed structure and formation energy", "method": {"name": "r²SCAN+rVV10", "program": "dft", "known_error": "On layered crystals in our tests, it missed measured formation enthalpies by 0.08 eV per atom and volumes by 1.9% on average. Its competing phases and elements may have used any of our builds. Put on one zero, their energies agreed within 0.13 meV per atom in nine of ten, but about one magnetic run in fifty ended in another state."}, "notes": ["A learned potential took the relaxation's first steps, and DFT finished it. No distortion of lower symmetry was looked for, except any that an order of spins or orbitals brings, so the crystal may be unstable against one.", "The values with spin–orbit coupling rest on a further run, with no atom moved. All the others leave it out.", "The hull is built from a list of measured and predicted phases of these elements, in the same method. Most of those were relaxed by a learned potential and then loosely by DFT, which in a few left the potential's cell as it was.", "The formation energy leaves out zero-point energy, which matters with so much hydrogen.", "The formation energy is relative to bcc Li, O₂ molecules, H₂ molecules and solid I₂.", "The relaxed crystal is itself among the listed phases, one from the Materials Project.", "The gap in r²SCAN+rVV10 is typically 20 to 30% too narrow, by our tests.", "With spin–orbit coupling a gap in r²SCAN+rVV10 is usually too narrow, so it needn't be nearer the real one than the gap without."], "values": {"formation_energy_eV_per_atom": -1.234, "energy_above_hull_meV_per_atom": 0, "cohesive_energy_eV_per_atom": 3.35, "band_gap_eV": 4.23, "gap_is_direct": false, "least_direct_gap_eV": 4.4, "density_g_per_cm3": 3.33, "volume_Å3_per_atom": 15.14, "magnetic_order": "none", "formation_energy_with_spin_orbit_eV_per_atom": -1.229, "band_gap_with_spin_orbit_eV": 4.11, "least_direct_gap_with_spin_orbit_eV": 4.17, "dimensions_of_bonding": 2, "is_polar": false, "nearest_neighbours_Å": {"O–H": 0.98, "Li–O": 2.04, "H–I": 2.64}, "neighbours": {"Li": "2 O at 2.04 Å (180° apart) and 4 I at 3.03 Å [LiO₂I₄ octahedron, angles 85 to 95°]", "O": "2 H at 0.98 Å (103° apart) and 2 Li at 2.04 Å (Li–O–Li 100°)", "H": "1 O at 0.98 Å, facing 1 I at 2.64 Å (O–H···I 160°)", "I": "2 H at 2.64 Å (bonded to other atoms) and 4 Li at 3.03 Å"}, "shortest_distances_of_other_pairs_Å": {"Li–Li": 3.14}, "lowest_mixture_of_other_formulas": [{"formula": "LiI·2H2O", "space_group": "P-1", "share_of_atoms": 0.8, "formation_energy_eV_per_atom": -1.195, "structure_is_by_analogy": true}, {"formula": "LiI", "space_group": "Fm-3m", "share_of_atoms": 0.2, "formation_energy_eV_per_atom": -1.365, "structure_is_from": "the Materials Project"}], "energy_above_that_mixture_meV_per_atom": -5}, "measured": ["Measured on LiI(H2O) (phase not stated): density 3.13 g/cm³.", "Measured on LiH2IO (Pm-3m): formation enthalpy -590.5 kJ/mol (powder, 298.15 K, National Bureau of Standards evaluation of thermochemical measurements).", "Measured on LiI(H2O)1 (phase not stated): formation enthalpy -141.09 kcal/mol (298 K)."], "structure": {"cell": {"a": 6.273, "b": 4.313, "c": 5.595}, "sites": [["Li", "2a", 0, 0, 0], ["O", "2e", 0.25, 0, 0.234], ["H", "4k", 0.25, 0.1771, 0.343], ["I", "2f", 0.25, 0.5, 0.7431]], "relaxed_in": "r²SCAN+rVV10", "before_relaxation": {"source": "a calculated one from the Materials Project", "space_group": "Pmma", "cell": {"a": 6.434, "b": 4.397, "c": 5.62}, "sites": [["Li", "2a", 0, 0, 0], ["O", "2e", 0.25, 0, 0.243], ["H", "4k", 0.25, 0.1755, 0.3528], ["I", "2f", 0.25, 0.5, 0.7455]]}}, "notes_on_the_results": {"notes": ["Through its 2 O and 4 I, Li shares faces with 2 Li, edges with 2 Li, and corners with 4 Li (Li–I–Li 123°).", "The strongest bonds, judged by their lengths, form layers, and the shortest contact between those is H–I at 2.64 Å. Between atoms other than H it is O–I at 3.57 Å.", "No other structure of this formula was found to lie lower.", "No moments survive from a start with parallel spins.", "The band gap is indirect, from the zone-boundary point k = (0.5, 0.5, 0.5) to Γ. The least direct gap lies at Γ. Here k is in the reciprocal axes of the conventional cell."]}, "run_times": {"relaxation_and_ground_state": ["r²SCAN+rVV10 single point, 2 runs (10 atoms): 5 s (60 k-points, spin-polarised) and 7 s (48 k-points) on 4 vCPUs (AMD EPYC).", "r²SCAN+rVV10 relaxation (10 atoms, 60 k-points, 8 steps): 9 s on 4 vCPUs (AMD EPYC).", "r²SCAN+rVV10 relaxation (10 atoms, 240 k-points, 2 steps): 6 s on 16 vCPUs (AMD EPYC).", "r²SCAN+rVV10 single point with band energies (10 atoms, 72 k-points, bands at 102 k-points): 6 s on 16 vCPUs (AMD EPYC).", "r²SCAN+rVV10 single point with band energies (10 atoms, 72 k-points, bands at 19 k-points): 5 s on 4 vCPUs (AMD EPYC).", "r²SCAN+rVV10+SOC single point with band energies, 2 runs (10 atoms, 48 k-points): 6 s (with a search for the band edges over many further k-points) and 7 s (bands at 13 k-points) on 16 vCPUs (AMD EPYC).", "Together these used 8.4 vCPU-minutes."]}}